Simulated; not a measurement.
{"material": "amorphous Hf₅₃Al₂₇Si₂₀ oxide", "nominal_atomic_percent": {"Al": 9.42, "Hf": 18.5, "O": 65.1, "Si": 6.98}, "how_its_cells_were_made": "The learned potential PET-MAD-S 1.6 cooled 6 melts of about 102 atoms (starting temperature 4000 to 4200 K) at 89 to 93 K/ps, with its pressure corrected to DFT's, to 45% of their starting temperature, and then to 300 K in a few ps. VASP, in r²SCAN+rVV10 without spin, then relaxed each glass's atoms and volume at 0 K. Springs kept the hot anions from pairing. So fast a quench leaves more disorder than a real glass has, and the composition may really crystallise or unmix.", "cell": "Number 6 of 6. One cell's values scatter about the glass's.", "atoms_in_the_cell": {"Al": 10, "Hf": 19, "O": 67, "Si": 7}, "structure": {"method": "A learned potential's quench, last relaxed in r²SCAN+rVV10 by our DFT code.", "cubic_cell_side_angstrom": 10.767, "positions_angstrom": {"Al": [[4.0, 10.71, 4.3], [3.28, 5.45, 4.91], [7.57, 10.66, 7.21], [4.43, 5.99, 1.81], [0.42, 6.39, 3.47], [5.84, 3.5, 0.54], [9.24, 9.09, 9.88], [1.79, 6.08, 8.57], [1.58, 5.25, 1.05], [10.51, 10.23, 5.58]], "Hf": [[5.54, 8.08, 6.34], [5.03, 2.56, 6.03], [8.58, 7.48, 4.58], [7.37, 4.21, 8.7], [10.23, 4.54, 6.37], [9.32, 9.04, 2.08], [1.62, 9.54, 8.59], [10.11, 1.23, 8.25], [1.48, 0.46, 2.9], [1.8, 2.06, 6.18], [9.31, 3.24, 0.12], [3.95, 0.52, 0.51], [7.24, 0.68, 10.69], [8.33, 2.45, 3.07], [4.52, 0.23, 7.93], [2.35, 8.22, 5.81], [4.53, 3.11, 3.04], [7.87, 5.84, 1.61], [7.22, 4.82, 5.4]], "O": [[7.05, 6.88, 5.72], [8.98, 4.14, 1.91], [5.42, 0.79, 9.78], [4.01, 5.16, 3.34], [9.28, 0.29, 6.6], [3.19, 10.61, 9.41], [8.27, 5.09, 10.37], [4.8, 7.7, 1.89], [3.99, 2.41, 7.87], [7.59, 8.94, 3.31], [10.1, 8.03, 0.3], [4.85, 1.54, 4.15], [10.64, 2.18, 2.87], [5.42, 9.7, 4.56], [8.08, 8.13, 9.05], [7.38, 7.76, 1.18], [2.16, 7.67, 7.96], [2.37, 2.56, 3.22], [0.02, 1.79, 10.1], [4.52, 2.37, 1.09], [10.04, 6.13, 4.94], [1.94, 1.2, 0.92], [3.27, 5.12, 0.87], [7.48, 9.42, 5.81], [10.47, 9.94, 9.02], [5.95, 5.19, 1.25], [4.09, 6.85, 5.7], [3.56, 0.89, 6.03], [8.67, 1.62, 1.18], [6.2, 1.01, 6.83], [1.16, 6.25, 10.27], [5.87, 7.0, 8.02], [0.76, 9.18, 6.55], [9.89, 9.1, 4.37], [8.51, 9.96, 0.46], [3.05, 4.91, 8.42], [0.51, 5.55, 7.55], [6.21, 3.89, 7.04], [5.23, 3.99, 9.65], [3.3, 3.75, 5.61], [1.26, 6.99, 1.83], [0.81, 0.78, 4.92], [2.72, 2.75, 9.9], [0.88, 4.79, 2.74], [0.78, 3.61, 4.98], [3.86, 9.27, 6.91], [1.32, 0.72, 7.7], [8.13, 0.37, 8.9], [3.48, 0.07, 2.49], [1.79, 8.82, 10.52], [1.83, 6.56, 4.63], [2.54, 9.64, 4.41], [7.19, 2.76, 10.41], [8.64, 3.54, 4.81], [7.51, 5.88, 3.58], [5.57, 8.32, 10.23], [8.43, 5.03, 7.14], [7.64, 0.71, 3.94], [5.84, 10.17, 1.17], [9.59, 7.08, 2.68], [0.17, 2.78, 7.19], [0.71, 3.76, 0.47], [8.95, 2.97, 8.77], [0.24, 10.01, 2.11], [5.76, 3.8, 4.58], [6.18, 9.52, 7.98], [6.53, 2.93, 2.27]], "Si": [[1.4, 2.37, 10.72], [3.78, 3.62, 8.99], [0.91, 3.3, 3.41], [7.01, 10.06, 4.35], [6.49, 8.16, 8.94], [5.91, 8.51, 1.06], [0.92, 7.65, 0.36]]}}, "density": {"method": "The volume that VASP's r²SCAN+rVV10 gave after the learned potential's quench.", "known_error": "It was 4% from the measured density (root mean square) in 45 oxide glasses and dense films.", "g_per_cm3": 6.56}, "thermal_conductivity": {"method": "Calculated by the harmonic theory of Allen and Feldman, in r²SCAN+rVV10 without spin, by our plane-wave PAW DFT code. That relaxed the cell's atoms again at its volume, to 0.003 eV/Å, and found its force constants by perturbation theory, at 500 eV and Γ. They were interpolated to 4×4×4 wavevectors, with the long-ranged forces of the Born charges. A mode's diffusivity sums its couplings to the others by the heat flux, and we gave that sum's delta function a Gaussian's standard deviation of 1.3 meV, which is four spacings of the lower half of the modes. The modes have Bose–Einstein statistics, and the structure is frozen at every temperature. Anharmonicity, the long free paths of sound waves, any electrons' heat and a film's interfaces are left out.", "known_error": "It usually reads low, and it failed its check on films. For about 55 bulk oxide glasses at room temperature, it gave a median 0.8 of the measured value, and 0.65 to 1.1 for eight in ten. About a quarter of those were measured as diffusivities, which we multiplied by our own heat capacities. For 19 oxide and nitride films the median was 0.8 too, but that range was 0.5 to 1.6, and it predicted the changes between one laboratory's films no better than assuming none. In–Zn and In–Ga–Zn oxides read 0.45 to 0.75, and no oxide of Hf or Zr could be checked. Other temperatures are nearly unchecked, and the cold values can be much lower still, as Si₃N₄'s was at 100 K.", "at_300_k_w_per_m_k": 0.796, "along_x_y_and_z_at_300_k_w_per_m_k": [0.804, 0.734, 0.849], "by_temperature_w_per_m_k": {"100 K": 0.354, "150 K": 0.51, "200 K": 0.634, "250 K": 0.727, "300 K": 0.796, "400 K": 0.884, "500 K": 0.935, "600 K": 0.966}}, "dielectric_response": {"method": "Perturbation theory in r²SCAN+rVV10 by our DFT code, on a shifted 2×2×2 mesh, with the ions' part from the harmonic modes at Γ. One soft mode can dominate that part in a cell.", "known_error": "These weren't themselves checked against measurements. In 356 oxide cells both constants were a median 2% above those of a method in VASP, whose static constant erred by about 25% against measured oxides. That one was 1.6 to 1.8 times too high for five of nine films with much La or Zr, and only 0.4 to 0.6 of the four highest measured constants, those of Nb₂O₅, SrTa₂O₆, LaLuO₃ and a bismuth borate.", "electronic_dielectric_constant": 3.55, "static_dielectric_constant": 12.0, "mean_born_charges_e": {"Al": 2.99, "Hf": 4.76, "O": -2.15, "Si": 3.36}}, "run_times": ["r²SCAN+rVV10 relaxation, perturbation theory with a field and Allen–Feldman sums in our DFT code (103 atoms): 640 s on 16 vCPUs (AMD EPYC)."]}